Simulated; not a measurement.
{"formula": "Tl2YPuO6", "space_group": "Fm-3m", "property": "band gap", "method": {"name": "HSE06, without phonons or spin–orbit coupling", "program": "dft", "known_error": "We have no test on such magnets, and in our tests on four magnetic dioxides of actinides HSE06 missed the measured gap by 0.3 eV on average."}, "notes": ["Whether the gap is direct is judged in the zone of the magnetic cell, which is twice as large as the crystal's primitive cell and folds its bands.", "Spin–orbit coupling, which is left out, may narrow this gap.", "In our tests on 202 insulators with thallium, it took 0.15 eV off the gap in the median, and up to 1.0.", "HSE06 with spin–orbit coupling isn't set up here for magnets.", "The remaining notes are on the crystal's structure and ground state.", "A partly filled 5f shell has several states in r²SCAN, and a calculation can end in one that is up to 0.1 eV per atom above the lowest, with another gap and another ranking of the magnetic orders.", "r²SCAN puts the filled 5f levels of plutonium too high and the empty ones too low, so the real gap may be much wider than r²SCAN's, as it was by 1.5 to 2 eV in our tests of three dioxides.", "The ground state's two gaps alone don't show whether spin–orbit coupling has inverted the bands.", "r²SCAN can choose the wrong magnetic order, or give one to a crystal that really has none."], "caution": "The crystal's structure or ground state is in some doubt; see the notes after the results.", "structure": {"cell": {"a": 8.572}, "sites": [["Tl", "8c", 0.25, 0.25, 0.25], ["Y", "4a", 0, 0, 0], ["Pu", "4b", 0.5, 0.5, 0.5], ["O", "24e", 0.2654, 0, 0]], "relaxed_in": "r²SCAN", "starting_structure": "a calculated one from the Alexandria database"}, "values": {"band_gap_eV": 1.71, "gap_type": "indirect, but nearly direct", "least_direct_gap_eV": 1.72, "band_gap_with_spin_orbit_eV": null}, "ground_state": {"method": "r²SCAN", "program": "dft", "energy_above_hull_meV_per_atom": 121, "band_gap_eV": 0.98, "band_gap_with_spin_orbit_eV": 0.65, "magnetic_order": "antiferromagnetic"}, "notes_on_the_results": {"notes": ["The remaining notes are on the crystal's structure and ground state.", "The ground state's moments on plutonium are the spins alone, without the orbital moments that spin–orbit coupling brings. The real moments on plutonium, and their order, may be quite different, or they may vanish."]}, "run_times": {"this_property": ["HSE06 single point with band energies, 2 runs (20 atoms, 25 k-points, bands at 4 k-points, spin-polarised): 2.1 to 2.4 min each on 16 vCPUs (AMD EPYC).", "PBEsol+U single point, 2 runs (20 atoms, 16 k-points, spin-polarised): 7 s each on 4 vCPUs (AMD EPYC).", "PBEsol+U search for the lowest filling of the orbitals (20 atoms, 16 k-points, spin-polarised, light settings): 33 s on 4 vCPUs (AMD EPYC).", "Together these used 76 vCPU-minutes."]}}